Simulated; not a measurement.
{"formula": "SrW0.75Mo0.25O4", "space_group": "I4_1/a", "property": "random alloy", "of": {"alloy": "SrW1-xMoxO4", "x": 0.25}, "method": {"name": "r²SCAN on a special quasirandom cell of 120 atoms, at 0 K and without the entropy of mixing; the gap is HSE06's without spin–orbit coupling, self-consistent on one k-point, plus what a dense mesh adds in the end members, and with degenerate band edges averaged", "program": "The DFT code, and icet 4.0 for the arrangement"}, "notes": ["In our tests two codes' mixing energies differed by up to 1.3 meV per atom, which here would be 0.04 eV in the interaction parameter.", "The distances are means over each shared site's 4 nearest atoms.", "The formation energy is relative to fcc Sr (ferromagnetic in r²SCAN, unlike the real metal; the moments lower that metal by about 8 meV per Sr atom), bcc Mo, bcc W and O₂ molecules."], "caution": "Some of these results are doubtful; see the notes after them.", "structure": {"origin_choice": 2, "cell": {"a": 5.427, "c": 11.943}, "sites": [["Sr", "4a", 0, 0.25, 0.125], [{"W": 0.75, "Mo": 0.25}, "4b", 0, 0.25, 0.625], ["O", "16f", 0.1403, 0.0147, 0.7074]], "relaxed_in": "r²SCAN", "starting_structure": "one between the relaxed SrWO4 and SrMoO4, both begun in the structure of SrWO4, which is a calculated one from the Materials Project"}, "values": {"band_gap_eV": 5.48, "band_gap_with_spin_orbit_eV": 5.45, "gap_type": null, "bowing_at_this_x_eV": null, "end_members_gaps_in_this_structure_eV": {"SrWO4": 6.07, "SrMoO4": 5.25}, "mixing_energy_meV_per_atom": 0.0, "interaction_parameter_eV_per_shared_site": 0.002, "formation_energy_eV_per_atom": -2.86, "density_g_per_cm3": 5.92, "volume_Å3_per_atom": 14.66, "volume_above_vegards_law_percent": 0.0, "mean_nearest_neighbour_distances_Å": {"W–O": 1.79, "Mo–O": 1.77}}, "ground_state": {"method": "r²SCAN", "program": "dft", "energy_above_hull_meV_per_atom": 0}, "notes_on_the_results": {"notes": ["The conduction bottom has only 39% of its weight at Γ, unlike an end member's, so the gap counts as neither direct nor indirect. It may be narrower in a larger cell.", "The gap with spin–orbit coupling is HSE06's, less the 0.03 eV that the coupling takes from r²SCAN's gap in this cell.", "The bowing has no value, since a band edge is unlike the end members'. Taken as they stand, the gaps would give 2.04 eV.", "The structure is the supercell's average, in SrWO4's symmetry, and the atoms lie up to 0.02 Å from its sites. A learned potential took the relaxation's first steps, and DFT finished it."], "on_the_method": {"known_error": "In our tests on 35 oxides of early transition metals to which it gave over 4 eV, HSE06's gap was always wider than the measured one, mostly an edge of absorption, by 1.0 eV on average."}}, "run_times": {"this_property": ["r²SCAN single point, 7 runs (12 atoms): from 3 s (32 k-points) to 13 s (200 k-points) on 4 vCPUs (AMD EPYC), summing to 57 s.", "r²SCAN relaxation, 2 runs (12 atoms, 75 k-points, 5 steps): 6 to 11 s each on 4 vCPUs (AMD EPYC).", "r²SCAN relaxation (120 atoms, 2×2×2 k-mesh, 4 steps): 97 s on 16 vCPUs (AMD EPYC).", "r²SCAN single point with band energies, 6 runs (12 atoms): from 6 s (75 k-points, bands at 3 k-points) to 12 s (75 k-points, bands at 49 k-points) on 4 vCPUs (AMD EPYC), summing to 49 s.", "r²SCAN single point with band energies (120 atoms, 1 k-point, bands at 5 k-points): 46 s on 16 vCPUs (AMD EPYC).", "r²SCAN+SOC single point with band energies, 3 runs (12 atoms): from 7 s (32 k-points, bands at 6 k-points) to 13 s (10 k-points, bands at 2 k-points) on 4 vCPUs (AMD EPYC), summing to 32 s.", "r²SCAN+SOC single point with band energies (120 atoms, 1 k-point, bands at 1 k-point): 1.8 min on 16 vCPUs (AMD EPYC).", "The learned potential PET-MAD, first guess at the structure, which DFT may not use (12 atoms): 11 s on 4 vCPUs (Intel Xeon).", "The learned potential PET-MAD, relaxations of the shaken end members, with the choice of their supercell (120 atoms): 36 s on 4 vCPUs (Intel Xeon).", "HSE06 single point with band energies, 4 runs (12 atoms, bands at 2 k-points): from 13 s (32 k-points) to 23 s (10 k-points) on 16 vCPUs (AMD EPYC), summing to 69 s.", "icet and the learned potential PET-MAD, search for a special quasirandom structure, and its relaxation to start DFT from (120 atoms): 32 s on 4 vCPUs (Intel Xeon).", "HSE06 single point with unfolded bands (120 atoms, 1 k-point, bands at 2 k-points): 41 min on 16 vCPUs (AMD EPYC).", "Together these used 13 vCPU-hours.", "Of these, the runs added for a random alloy's supercell (methods run: r²SCAN, a learned potential, HSE06, r²SCAN+SOC) used 13 vCPU-hours.", "A calculation may also rest on runs that weren't added for it.", "Its runs, timed or not, include those on its pure end members."]}}